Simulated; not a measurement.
{"formula": "Rb3BiU3Se8", "space_group": "R-3m", "property": "electric field gradients and quadrupole couplings", "method": {"name": "r²SCAN+rVV10", "program": "dft", "known_error": "In our tests on 74 crystals, none a known magnet or with a U, 83 quadrupole couplings lay typically 10% from the measured ones, but small ones can be far off, and in four salts with nearly degenerate d orbitals Fe's Mössbauer splittings were mostly 1.6 to 3 times too large."}, "notes": ["The gradients are for atoms at rest. Vzz is the tensor's principal value of largest size. A coupling is the size of eQVzz/h, for the isotope's tabulated quadrupole moment Q (Stone, IAEA, INDC(NDS)-0833, 2021, and for Bi arXiv:2503.19488). A site's number counts its element's sites in the structure's order. The gradients are calculated with harder PAW data than usual, which can change the gradients at elements other than Bi by about a tenth.", "Spin–orbit coupling is left out, which can move the gradients at and beside Bi and U. In our tests it moved some heavy elements' by next to nothing, and Bi's in Bi₂Se₃ by over half.", "The gradients are those of the magnetic state, whose order, uneven filling of the orbitals or slight distortion can give a site a gradient or an asymmetry that the structure's symmetry forbids. Where it makes a site's atoms differ, the largest is given. An NQR line leaves out the hyperfine field of that order, which would split it.", "The remaining notes are on the crystal's structure and ground state.", "A partly filled 5f shell has several states in r²SCAN, and a calculation can end in one that is up to 0.1 eV per atom above the lowest, with another gap and another ranking of the magnetic orders.", "The ground state's moments on uranium are the spins alone, without the orbital moments that spin–orbit coupling brings. The real moments on uranium, and their order, may be quite different, or they may vanish.", "r²SCAN puts the filled 5f levels of uranium too high and the empty ones too low, which can close a gap, and then makes its magnetic order unreliable.", "r²SCAN+rVV10 can give a metal moments that are too large, or that the real one lacks, and can choose the wrong order."], "caution": "Some of these results are doubtful; see the notes after them.", "structure": {"cell": {"a": 8.511, "c": 23.91}, "sites": [["Rb", "9d", 0.5, 0, 0.5], ["Bi", "3a", 0, 0, 0], ["U", "9e", 0.5, 0, 0], ["Se", "6c", 0, 0, 0.2669], ["Se", "18h", 0.1638, 0.8362, 0.6003]], "relaxed_in": "r²SCAN+rVV10", "starting_structure": "a calculated one from the Alexandria database"}, "values": {"sites": {"Rb": {"Vzz_1e21_V_per_m2": -4.41, "asymmetry": 0.61, "isotope": "87Rb", "quadrupole_coupling_size_MHz": 14.2, "highest_NQR_line_MHz": 7.55}, "Bi": {"Vzz_1e21_V_per_m2": -14.3, "asymmetry": 0.0, "Vzz_axis": "along c", "isotope": "209Bi", "quadrupole_coupling_size_MHz": 146, "highest_NQR_line_MHz": 24.3}, "U": {"Vzz_1e21_V_per_m2": null}, "Se1": {"Vzz_1e21_V_per_m2": 0.02}, "Se2": {"Vzz_1e21_V_per_m2": 13.7, "asymmetry": 0.0}}}, "ground_state": {"method": "r²SCAN+rVV10", "program": "dft", "energy_above_hull_meV_per_atom": 7, "magnetic_order": "ferromagnetic", "kind_of_order_is_decided_in_this_method": false}, "notes_on_the_results": {"notes": ["In 10²¹ V/m², Vzz comes out as +7.58 (asymmetry 0.61) at U. That isn't given as a value, since the f shell may be partly filled, and this calculation can't be relied on for which of its orbitals are filled.", "By Löwdin's projections, Bi's p orbital along the axis of Vzz holds 0.81 electrons, and the two across it 0.73 each on average. These counts move charge from anions to cations, so they compare only between sites with like neighbours, and to about 0.03 electron. In our tests an imbalance of under 0.2 electron followed the gradient poorly.", "At Rb, Se1 and Se2, a coarser mesh of k-points may change the gradient by up to a quarter, or by 0.04 × 10²¹ V/m² where it is small.", "At Se1 the asymmetry comes out as 0.00. Only Vzz is given as a value, and it shows only that the gradient is near zero, since in a metal so small a one may be mostly the k-mesh's noise.", "The remaining notes are on the crystal's structure and ground state.", "The magnetic order is undecided, since the lowest states are too close to rank with confidence."]}, "run_times": {"this_property": ["r²SCAN+rVV10 single point with electric field gradients, 2 runs (15 atoms, spin-polarised, 800 eV cutoff): 11 min (6×6×6 k-mesh) and 14 min (432 k-points) on 16 vCPUs (Intel Xeon).", "r²SCAN+rVV10 single point (15 atoms, 256 k-points, spin-polarised): 11 min on 16 vCPUs (Intel Xeon).", "Together these used 9.3 vCPU-hours."]}}